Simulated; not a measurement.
{"formula": "HfTiMoNi", "space_group": "F-43m", "property": "orbital make-up of the electronic states", "method": {"name": "r²SCAN, with Löwdin's projections of the states", "program": "our DFT code", "known_error": "In our tests on 61 crystals, our DFT code and VASP agreed within 0.05 eV on a centre and 1 point on a share nine times in ten, but another choice of orbitals often changes a share by 10 to 60% of itself, and typically moves a centre by 0.1 eV, or by 0.3 for an early metal's d and 0.7 for a metal's p."}, "notes": ["Our DFT code projects the states on free atoms' orbitals, made orthogonal by Löwdin's method, and our own script averages over energy, so counts and shares are approximate.", "A shell's centre is the mean energy of the middle 80% of its filled states, over all its element's atoms, and its marks are the means around their 10% and 90% points. Its count includes its share of the bonds, so a formally empty shell has one too.", "Energies are from the Fermi level, and states are counted down to −12 eV, or −17 for Hf 5d, Ti 3d and Mo 4d. A shell may have gaps between its marks, so its centre is a mean and needn't be a level. Weight in a distant band can pull a mark far out, and the centre too.", "Densities of states are of both spins, and are converged to about 5%, except beside narrow peaks and in dips. Those at the Fermi level are averaged over about 0.1 eV, so beside a steep edge they take in its tail.", "The rest of the states lies in shells that aren't named, such as most elements' outer s, or in no orbital, as between the atoms. Most metals' empty p shells aren't projected on, so their neighbours' counts and shares take in part of that weight.", "These states are calculated without spin–orbit coupling, which would split Hf 5d."], "structure": {"cell": {"a": 6.302}, "sites": [["Hf", "4a", 0, 0, 0], ["Ti", "4b", 0.5, 0.5, 0.5], ["Mo", "4c", 0.25, 0.25, 0.25], ["Ni", "4d", 0.75, 0.75, 0.75]], "relaxed_in": "r²SCAN", "starting_structure": "a calculated one from the Alexandria database"}, "values": {"filled_shells": {"Hf 5d": {"electrons_per_atom": 3.1, "centre_eV": -2.31, "lower_mark_eV": -4.0, "upper_mark_eV": -0.8}, "Ti 3d": {"electrons_per_atom": 2.8, "centre_eV": -1.76, "lower_mark_eV": -3.6, "upper_mark_eV": -0.5}, "Mo 4d": {"electrons_per_atom": 5.7, "centre_eV": -1.7, "lower_mark_eV": -3.7, "upper_mark_eV": -0.7}, "Ni 3d": {"electrons_per_atom": 8.8, "centre_eV": -2.3, "lower_mark_eV": -3.2, "upper_mark_eV": -1.0}}, "states_at_the_fermi_level_per_eV_per_atom": 0.47, "mean_states_per_eV_per_atom_in_ranges_from_the_fermi_level": {"−1.5 to 0 eV": 1.34, "−0.3 to 0 eV": 0.51, "0 to 0.3 eV": 0.44, "0 to 1.5 eV": 0.71}, "shares_at_the_fermi_level_percent": {"Ni 3d": 30, "Ti 3d": 24, "Hf 5d": 15, "Mo 4d": 15, "the rest": 16}, "states_at_the_fermi_level_per_eV_per_atom_of_its_element": {"Hf 5d": 0.28, "Ti 3d": 0.46, "Mo 4d": 0.28, "Ni 3d": 0.57}}, "ground_state": {"method": "r²SCAN", "program": "our DFT code", "energy_above_hull_meV_per_atom": 80, "magnetic_order": "none"}, "notes_on_the_results": {"notes": ["Within 1.5 eV of the Fermi level the density of states, per eV and atom and averaged over about 0.1 eV, is highest (2.27) at −1.15 eV. It stays above half of that from −1.48 to −0.68 eV. Within 1.5 eV of the Fermi level it is lowest (0.22) at +1.35 eV."]}, "run_times": {"this_property": ["Our DFT code, r²SCAN single point with density of states (4 atoms, 10×10×10 k-mesh, 18×18×18 k-mesh for the density of states): 20 s on 4 vCPUs (Intel Xeon)."]}}